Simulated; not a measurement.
{"formula": "HfTaW", "space_group": "Imma", "property": "electric field gradients and quadrupole couplings", "method": {"name": "r²SCAN", "program": "dft", "known_error": "In our tests on 74 crystals, 83 quadrupole couplings of various elements lay typically 10% from the measured ones, and within 25% four times in five, though small ones can be far off."}, "notes": ["The gradients are for atoms at rest. Vzz is the tensor's principal value of largest size. A coupling is the size of eQVzz/h, for the isotope's tabulated quadrupole moment Q (Stone, IAEA, INDC(NDS)-0833, 2021).", "Spin–orbit coupling is left out, which can move the gradients at and beside Hf, Ta and W. In our tests it moved some heavy elements' by next to nothing, and Bi's in Bi₂Se₃ by over half.", "We haven't compared a gradient at W with measurement, so the known error doesn't cover it."], "caution": "Some of these results are doubtful; see the notes after them.", "values": {"sites": {"Hf": {"Vzz_1e21_V_per_m2": 1.16, "asymmetry": 0.48, "Vzz_axis": "along b", "isotope": "177Hf", "quadrupole_coupling_size_MHz": 94.8, "highest_NQR_line_MHz": 19.8}, "Ta": {"Vzz_1e21_V_per_m2": -7.59, "asymmetry": 0.3, "isotope": "181Ta", "quadrupole_coupling_size_MHz": 582, "highest_NQR_line_MHz": 123}, "W": {"Vzz_1e21_V_per_m2": 5.76, "asymmetry": 0.5}}}, "structure": {"cell": {"a": 5.351, "b": 5.551, "c": 7.654}, "sites": [["Hf", "4e", 0, 0.25, 0.6238], ["Ta", "4a", 0, 0, 0], ["W", "4c", 0.25, 0.25, 0.25]], "relaxed_in": "r²SCAN", "starting_structure": "a calculated one from the Alexandria database"}, "ground_state": {"method": "r²SCAN", "program": "dft", "energy_above_hull_meV_per_atom": 14, "magnetic_order": "none"}, "notes_on_the_results": {"notes": ["At Ta and W, a coarser mesh of k-points may change the gradient by up to a quarter, or by 0.04 × 10²¹ V/m² where it is small."]}, "run_times": {"this_property": ["r²SCAN single point with electric field gradients, 2 runs (6 atoms): 12 s (12×12×12 k-mesh) and 15 s (15×15×15 k-mesh) on 16 vCPUs (AMD EPYC)."]}}